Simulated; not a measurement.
{"formula": "LiAlTe2", "space_group": "I-42d", "property": "Seebeck coefficient against doping and temperature", "of": {"carriers": "holes"}, "method": {"name": "Boltzmann equation at a constant relaxation time, on HSE06's bands with spin–orbit coupling, as our own script fitted them to its levels and r²SCAN's", "program": "The DFT code and BoltzTraP2 26.3.1", "known_error": "In our only tests with gaps over 1 eV in r²SCAN, on three oxides and TiCoSb, whose gaps reach 2.2 eV, it fell short of all 14 measured coefficients, typically by a third."}, "notes": ["BoltzTraP2 interpolated the bands from 119 k-points that symmetry leaves distinct, and misses further points near the edges by about 3 meV.", "Each mass is that of one parabolic band with as many holes and the same conductivity or Seebeck coefficient.", "The values without an axis are for grains of all orientations side by side.", "While one sign of carrier conducts, the coefficient depends on how the relaxation time changes with energy, and not on its length. The second set of values has scattering in proportion to the density of states, which in doped crystals missed measurements by more, nearly always falling short, and sometimes had the wrong sign.", "Doping only moves the Fermi level in the static crystal's bands, which is crude at 10²¹ per cm³. Phonon drag and polarons are left out, and whether the crystal can be so doped or so heated isn't calculated.", "The remaining notes are on the crystal's structure and ground state.", "The gap in r²SCAN+rVV10 is typically 20 to 30% too narrow, by our tests.", "With spin–orbit coupling a gap in r²SCAN+rVV10 is usually too narrow, so it needn't be nearer the real one than the gap without."], "values": {"net_doping_per_cm3": [1e+18, 1e+19, 1e+20, 1e+21], "seebeck_coefficient_microvolt_per_K": {"300 K": [430, 246, 124, 50], "600 K": [586, 391, 220, 90], "900 K": [667, 470, 281, 120]}, "seebeck_coefficient_with_scattering_by_density_of_states_microvolt_per_K": {"300 K": [338, 152, 41, 18], "600 K": [462, 268, 109, 31], "900 K": [545, 349, 169, 47]}, "seebeck_coefficient_by_axis_microvolt_per_K": {"a": {"300 K": [444, 259, 131, 49], "600 K": [595, 400, 225, 89], "900 K": [671, 473, 283, 118]}, "c": {"300 K": [413, 229, 111, 52], "600 K": [569, 375, 210, 93], "900 K": [659, 462, 277, 124]}}, "conductivity_over_relaxation_time_1e18_per_ohm_m_s": {"300 K": [0.045, 0.42, 3.5, 29], "600 K": [0.035, 0.35, 3.3, 27], "900 K": [0.03, 0.3, 2.9, 24]}, "conductivity_over_relaxation_time_by_axis_1e18_per_ohm_m_s": {"a": {"300 K": [0.038, 0.37, 3.3, 29], "600 K": [0.033, 0.33, 3.2, 27], "900 K": [0.029, 0.29, 2.9, 24]}, "c": {"300 K": [0.058, 0.53, 3.8, 29], "600 K": [0.039, 0.39, 3.4, 27], "900 K": [0.032, 0.32, 3.0, 24]}}, "fermi_level_below_the_valence_band_top_eV": {"300 K": [-0.06, 0.0, 0.1, 0.29], "600 K": [-0.2, -0.08, 0.06, 0.27], "900 K": [-0.37, -0.19, 0.0, 0.24]}, "conductivity_mass_in_electron_masses": {"300 K": [0.63, 0.67, 0.81, 0.97], "600 K": [0.8, 0.81, 0.86, 1.0], "900 K": [0.93, 0.94, 0.97, 1.2]}, "seebeck_mass_in_electron_masses": {"300 K": [0.61, 0.66, 1.0, 1.7], "600 K": [1.0, 1.0, 1.2, 1.6], "900 K": [1.3, 1.3, 1.4, 1.5]}, "highest_power_factor_over_relaxation_time_1e10_W_per_m_K2_s": {"300 K": 7.9, "600 K": 24, "900 K": 36}, "doping_at_that_power_factor_per_cm3": {"300 K": 5e+20, "600 K": 6e+20, "900 K": 6e+20}, "seebeck_coefficient_at_that_power_factor_microvolt_per_K": {"300 K": 69, "600 K": 118, "900 K": 152}, "with_a_coefficient_of_at_least_100_microvolt_per_K": {"highest_power_factor_over_relaxation_time_1e10_W_per_m_K2_s": {"300 K": 6.7}, "doping_at_that_power_factor_per_cm3": {"300 K": 2e+20}, "seebeck_coefficient_at_that_power_factor_microvolt_per_K": {"300 K": 101}}, "gap_of_these_bands_eV": 2.84}, "structure": {"cell": {"a": 6.35, "c": 11.766}, "sites": [["Li", "4a", 0, 0, 0], ["Al", "4b", 0, 0, 0.5], ["Te", "8d", 0.2669, 0.25, 0.125]], "relaxed_in": "r²SCAN+rVV10", "starting_structure": "a measured one from the Crystallography Open Database"}, "ground_state": {"method": "r²SCAN+rVV10", "program": "dft", "energy_above_hull_meV_per_atom": 0, "magnetic_order": "none"}, "notes_on_the_results": {"notes": ["The bands are r²SCAN's, corrected by a fit to HSE06's own levels at 53 k-points. Near the edges the fit misses a point that is left out of it by about 2 meV, on average.", "The bands have a gap of 2.84 eV, against a gap of 2.52 eV in r²SCAN with spin–orbit coupling.", "Within 0.3 eV of their top, the valence bands have maxima at Γ (one valley) and at Γ (one valley, 0.14 eV lower).", "The highest power factor is sought among the dopings of 10¹⁷ to 10²¹ per cm³ that give the coefficient the carriers' own sign, and leave the Fermi level within 0.5 eV of the gap. At 300 K its coefficient is under 100 μV/K in size, so the carriers' own conduction of heat would leave a poor thermoelectric."]}, "run_times": {"this_property": ["r²SCAN single point, 2 runs (8 atoms): 8 s (36 k-points) and 10 s (200 k-points) on 4 vCPUs (AMD EPYC).", "r²SCAN single point with band energies, 2 runs (8 atoms, 36 k-points): 7 s (bands at 10 k-points) and 14 s (bands at 49 k-points) on 4 vCPUs (AMD EPYC).", "r²SCAN+SOC single point with band energies, 3 runs (8 atoms, 36 k-points): from 8 s (bands at 27 k-points) to 25 s (bands at 96 k-points) on 16 vCPUs, summing to 47 s.", "r²SCAN+SOC single point with band energies (8 atoms, 36 k-points, bands at 5 k-points): 16 s on 4 vCPUs (AMD EPYC).", "Gaussian-process model of a hybrid's correction to the bands, 3 runs: 2 s each on 4 vCPUs (AMD EPYC), summing to 6 s.", "HSE06+SOC single point with band energies, 2 runs (8 atoms, 16 k-points, light settings): 1.8 min (bands at 20 k-points) and 3.1 min (bands at 28 k-points) on 16 vCPUs (AMD EPYC).", "BoltzTraP2, band interpolation and Boltzmann transport (8 atoms, 18 bands, 119 irreducible k-points): 7 s on 4 vCPUs (AMD EPYC).", "BoltzTraP2, band interpolation and search for valleys (8 atoms, 18 bands, 119 irreducible k-points): 3 s on 4 vCPUs (AMD EPYC).", "Together these used 95 vCPU-minutes."]}}